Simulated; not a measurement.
{"formula": "TlCr(SO4)2", "space_group": "C2/m", "property": "effective masses", "method": {"name": "r²SCAN+U without spin–orbit coupling or phonons, as the bare bands' conductivity masses, averaged over each edge's carriers at 300 K", "program": "The DFT code and BoltzTraP2 26.3.1"}, "notes": ["A carrier's mass is the harmonic mean over directions.", "The distance to the next band is the least at one k-point, among the states within 0.1 eV of the edge.", "The masses are averaged over magnetic domains.", "The moments are held in their order, which a real crystal may have lost at 300 K. Another order, even of nearly the same energy, can halve or double a heavy mass.", "Values are capped at 50 mₑ. A heavier mass is only rough, and the interpolation's noise can make it far too light.", "These masses can depend strongly on the U, and with the same U two codes differed by a quarter in one of our tests. Real carriers in such a crystal may hop as small polarons, which are left out.", "The remaining notes are on the crystal's structure and ground state.", "In our tests on oxides, the gap in r²SCAN with a U missed measured ones by 0.5 eV on average, and was about as often too wide as too narrow.", "r²SCAN+U can choose the wrong magnetic order, or give one to a crystal that really has none."], "caution": "Some of these results are doubtful; see the notes after them.", "structure": {"cell": {"a": 8.093, "b": 5.157, "c": 8.197, "beta": 96.19}, "sites": [["Tl", "2a", 0, 0, 0], ["Cr", "2c", 0, 0, 0.5], ["S", "4i", 0.3756, 0, 0.6892], ["O", "4i", 0.2417, 0, 0.552], ["O", "4i", 0.3189, 0, 0.8509], ["O", "8j", 0.0181, 0.2661, 0.3278]], "relaxed_in": "r²SCAN+U (U = 1 eV on Cr)", "starting_structure": "a calculated one from the Alexandria database"}, "values": {"electron_mass_mₑ": 8.5, "electron_masses_by_direction_mₑ": {"along b": 4.7, "at 10° from [10−1]": 8.7, "at 9° from [101]": 41}, "electron_density_of_states_mass_mₑ": 9.6, "effective_density_of_conduction_states_at_300_K_per_cm3": 7.4e+20, "distance_to_the_next_conduction_band_of_its_spin_eV": 0.01, "hole_mass_mₑ": 6.4, "hole_masses_by_direction_mₑ": {"along a": 3.7, "along b": 5.2, "normal to the ab plane": "over 50"}, "hole_density_of_states_mass_mₑ": 7.8, "effective_density_of_valence_states_at_300_K_per_cm3": 5.4e+20, "distance_to_the_next_valence_band_of_its_spin_eV": 0.04}, "ground_state": {"method": "r²SCAN+U", "program": "dft", "energy_above_hull_meV_per_atom": 0, "magnetic_order": "antiferromagnetic"}, "notes_on_the_results": {"notes": ["Holes: 3.71 mₑ along a, 5.16 along b and 210 normal to the ab plane, with a harmonic mean of 6.41. Their density-of-states mass, with all bands and valleys, is 7.75 mₑ. At the edge's own wavevector, the next band of its spin lies 0.14 eV lower. Among the states within 0.1 eV of the edge, that vertical distance falls to about 0.04 eV.", "The magnetic cell is twice as large as the crystal's primitive cell. That folds the bands, so the next band can be the same one, brought from another wavevector."], "on_the_method": {"known_error": "We have no test on magnets or on bands as narrow as its electrons' and holes', whose masses depend strongly on the functional and the U, and whose real carriers often hop as small polarons."}}, "run_times": {"this_property": ["r²SCAN+U single point with band energies, 5 runs (24 atoms, 128 k-points, spin-polarised): from 38 s (bands at 40 k-points) to 85 s (bands at 320 k-points) on 16 vCPUs (Intel Xeon), summing to 5.2 min.", "BoltzTraP2, band interpolation and Boltzmann transport (24 atoms, 10 bands, 406 irreducible k-points): 9 s on 4 vCPUs (AMD EPYC).", "Together these used 83 vCPU-minutes."]}}